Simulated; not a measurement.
{"material": "Ta in Ru", "family": "solutes and basal stacking faults in ruthenium and titanium", "design": {"metal": "Ru", "solute": "Ta"}, "subject": "A solute's effect on the basal stacking fault I₂ of an hcp metal", "method": "The DFT code: r²SCAN with PAW at 420 eV and Gaussian smearing of 0.2 eV, extrapolated to none. Periodic stacks of six basal layers of four atoms, with and without the intrinsic fault I₂, have their atoms relaxed in a fixed cell, on a mesh of 17×17×6 k-points in Ru and 15×15×6 in Ti. A solute's volume comes from the stress in a crystal of 96 atoms, which the learned potential PET-OMat (for Ru) or PET-MAD (for Ti) relaxes first. V, Cr, Mn, Fe and Co are given a starting spin. If that potential finds that a rattle lowers any stack with the solute, all four start from its rattled minima, on a coarser mesh.", "check_against_measurements": {"summary": "No measured slope was found for any hcp metal, so the checks are on others. Five solutes' slopes in Cu and Ag were off by 60% of their size, and the ratio between two pure fcc metals' faults by about 30%. A sixth slope, of Mg in Al (Kritzinger 1967), whose measured change is within its own error, was missed by 36 mJ/m² for each at.%. The one hcp metal with a measured fault, Co, came out with the wrong sign (−75 mJ/m², against 27, Korner 1983), and so isn't offered.", "properties": {"slope of the stacking-fault energy": {"bar": "unchecked", "least_change_taken_as_resolved": "20 mJ/m² per at.%"}}}, "limits": "All is at 0 K. The solute takes the place of a metal atom and lies at random, so it doesn't gather at the fault, and whether it would dissolve or precipitate isn't tested. Each solute has six images of itself two bond lengths away in its layer, with their spins parallel, and the slope is that between 0 and 4.2 at.%. A solute with spin starts from one state in each cell, and no lower one is sought.", "values": [{"property": "volume that one dissolved atom adds", "value": 4.084, "unit": "Å³"}, {"property": "stacking-fault energy of the pure metal", "value": 702.062, "unit": "mJ/m²"}, {"property": "slope of the stacking-fault energy", "value": -15.138, "unit": "mJ/m² per at.%"}], "report": "Ru is hcp here, with a = 2.704 Å, c = 4.262 Å and a bulk modulus of 339 GPa.\nIn the grain, Ta (in place of one Ru, 12 neighbours at 2.68–2.74 Å and the next at 3.78) changes the volume by +4.08 Å³, or +30% of one Ru atom's. The learned potential PET-OMat relaxed that cell, and r²SCAN relaxed it further.\nAt 0 K, the intrinsic stacking fault of pure Ru costs 702.1 mJ/m². With Ta as a quarter of the first, second or third layer from the fault, it costs 515.9, 678.3 or 722.8. Their mean, 639.0, stands for a random solution of 4.2 at.%, at that solution's own volume, so each at.% changes the fault's energy by -15.14 mJ/m².", "cells": [{"cell": "clean grain", "k_mesh": [5, 5, 5], "energy_eV": -565507.420461315, "stress_GPa": [[-0.1759, 0.0, -0.0], [0.0, -0.1759, -0.0], [-0.0, -0.0, -0.1115]], "total_site_moment_bohr_magnetons": 0.0, "start_made_by": "the ideal lattice", "start_angstrom": {"symbols": ["Ru", "Ru", "Ru", "Ru", "Ru", "Ru", "Ru", "Ru", "Ru", "Ru", "Ru", "Ru", "Ru", "Ru", "Ru", "Ru", "Ru", "Ru", "Ru", "Ru", "Ru", "Ru", "Ru", "Ru", "Ru", "Ru", "Ru", "Ru", "Ru", "Ru", "Ru", "Ru", "Ru", "Ru", "Ru", "Ru", "Ru", "Ru", "Ru", "Ru", "Ru", "Ru", "Ru", "Ru", "Ru", "Ru", "Ru", "Ru", "Ru", "Ru", "Ru", "Ru", "Ru", "Ru", "Ru", "Ru", "Ru", "Ru", "Ru", "Ru", "Ru", "Ru", "Ru", "Ru", "Ru", "Ru", "Ru", "Ru", "Ru", "Ru", "Ru", "Ru", "Ru", "Ru", "Ru", "Ru", "Ru", "Ru", "Ru", "Ru", "Ru", "Ru", "Ru", "Ru", "Ru", "Ru", "Ru", "Ru", "Ru", "Ru", "Ru", "Ru", "Ru", "Ru", "Ru", "Ru"], "cell": [[10.8148, 0.0, 0.0], [-5.4074, 9.365892, 0.0], [0.0, 0.0, 12.7848]], "positions": [[0.0, 0.0, 0.0], [0.0, 1.560982, 2.1308], [0.0, 0.0, 4.2616], [0.0, 1.560982, 6.3924], [0.0, 0.0, 8.5232], [0.0, 1.560982, 10.654], [-1.35185, 2.341473, 0.0], [-1.35185, 3.902455, 2.1308], [-1.35185, 2.341473, 4.2616], [-1.35185, 3.902455, 6.3924], [-1.35185, 2.341473, 8.5232], [-1.35185, 3.902455, 10.654], [-2.7037, 4.682946, 0.0], [-2.7037, 6.243928, 2.1308], [-2.7037, 4.682946, 4.2616], [-2.7037, 6.243928, 6.3924], [-2.7037, 4.682946, 8.5232], [-2.7037, 6.243928, 10.654], [-4.05555, 7.024419, 0.0], [-4.05555, 8.585401, 2.1308], [-4.05555, 7.024419, 4.2616], [-4.05555, 8.585401, 6.3924], [-4.05555, 7.024419, 8.5232], [-4.05555, 8.585401, 10.654], [2.7037, 0.0, 0.0], [2.7037, 1.560982, 2.1308], [2.7037, 0.0, 4.2616], [2.7037, 1.560982, 6.3924], [2.7037, 0.0, 8.5232], [2.7037, 1.560982, 10.654], [1.35185, 2.341473, 0.0], [1.35185, 3.902455, 2.1308], [1.35185, 2.341473, 4.2616], [1.35185, 3.902455, 6.3924], [1.35185, 2.341473, 8.5232], [1.35185, 3.902455, 10.654], [0.0, 4.682946, 0.0], [0.0, 6.243928, 2.1308], [0.0, 4.682946, 4.2616], [0.0, 6.243928, 6.3924], [0.0, 4.682946, 8.5232], [0.0, 6.243928, 10.654], [-1.35185, 7.024419, 0.0], [-1.35185, 8.585401, 2.1308], [-1.35185, 7.024419, 4.2616], [-1.35185, 8.585401, 6.3924], [-1.35185, 7.024419, 8.5232], [-1.35185, 8.585401, 10.654], [5.4074, 0.0, 0.0], [5.4074, 1.560982, 2.1308], [5.4074, 0.0, 4.2616], [5.4074, 1.560982, 6.3924], [5.4074, 0.0, 8.5232], [5.4074, 1.560982, 10.654], [4.05555, 2.341473, 0.0], [4.05555, 3.902455, 2.1308], [4.05555, 2.341473, 4.2616], [4.05555, 3.902455, 6.3924], [4.05555, 2.341473, 8.5232], [4.05555, 3.902455, 10.654], [2.7037, 4.682946, 0.0], [2.7037, 6.243928, 2.1308], [2.7037, 4.682946, 4.2616], [2.7037, 6.243928, 6.3924], [2.7037, 4.682946, 8.5232], [2.7037, 6.243928, 10.654], [1.35185, 7.024419, 0.0], [1.35185, 8.585401, 2.1308], [1.35185, 7.024419, 4.2616], [1.35185, 8.585401, 6.3924], [1.35185, 7.024419, 8.5232], [1.35185, 8.585401, 10.654], [8.1111, 0.0, 0.0], [8.1111, 1.560982, 2.1308], [8.1111, 0.0, 4.2616], [8.1111, 1.560982, 6.3924], [8.1111, 0.0, 8.5232], [8.1111, 1.560982, 10.654], [6.75925, 2.341473, 0.0], [6.75925, 3.902455, 2.1308], [6.75925, 2.341473, 4.2616], [6.75925, 3.902455, 6.3924], [6.75925, 2.341473, 8.5232], [6.75925, 3.902455, 10.654], [5.4074, 4.682946, 0.0], [5.4074, 6.243928, 2.1308], [5.4074, 4.682946, 4.2616], [5.4074, 6.243928, 6.3924], [5.4074, 4.682946, 8.5232], [5.4074, 6.243928, 10.654], [4.05555, 7.024419, 0.0], [4.05555, 8.585401, 2.1308], [4.05555, 7.024419, 4.2616], [4.05555, 8.585401, 6.3924], [4.05555, 7.024419, 8.5232], [4.05555, 8.585401, 10.654]]}, "relaxed_by_dft_angstrom": {"symbols": ["Ru", "Ru", "Ru", "Ru", "Ru", "Ru", "Ru", "Ru", "Ru", "Ru", "Ru", "Ru", "Ru", "Ru", "Ru", "Ru", "Ru", "Ru", "Ru", "Ru", "Ru", "Ru", "Ru", "Ru", "Ru", "Ru", "Ru", "Ru", "Ru", "Ru", "Ru", "Ru", "Ru", "Ru", "Ru", "Ru", "Ru", "Ru", "Ru", "Ru", "Ru", "Ru", "Ru", "Ru", "Ru", "Ru", "Ru", "Ru", "Ru", "Ru", "Ru", "Ru", "Ru", "Ru", "Ru", "Ru", "Ru", "Ru", "Ru", "Ru", "Ru", "Ru", "Ru", "Ru", "Ru", "Ru", "Ru", "Ru", "Ru", "Ru", "Ru", "Ru", "Ru", "Ru", "Ru", "Ru", "Ru", "Ru", "Ru", "Ru", "Ru", "Ru", "Ru", "Ru", "Ru", "Ru", "Ru", "Ru", "Ru", "Ru", "Ru", "Ru", "Ru", "Ru", "Ru", "Ru"], "cell": [[10.8148, 0.0, 0.0], [-5.4074, 9.365892, 0.0], [0.0, 0.0, 12.7848]], "positions": [[-0.0, -0.0, -0.0], [0.0, 1.560982, 2.1308], [-0.0, -0.0, 4.2616], [0.0, 1.560982, 6.3924], [-0.0, -0.0, 8.5232], [0.0, 1.560982, 10.654], [-1.35185, 2.341473, -0.0], [-1.35185, 3.902455, 2.1308], [-1.35185, 2.341473, 4.2616], [-1.35185, 3.902455, 6.3924], [-1.35185, 2.341473, 8.5232], [-1.35185, 3.902455, 10.654], [-2.7037, 4.682946, -0.0], [-2.7037, 6.243928, 2.1308], [-2.7037, 4.682946, 4.2616], [-2.7037, 6.243928, 6.3924], [-2.7037, 4.682946, 8.5232], [-2.7037, 6.243928, 10.654], [-4.05555, 7.024419, -0.0], [-4.05555, 8.585401, 2.1308], [-4.05555, 7.024419, 4.2616], [-4.05555, 8.585401, 6.3924], [-4.05555, 7.024419, 8.5232], [-4.05555, 8.585401, 10.654], [2.7037, -0.0, -0.0], [2.7037, 1.560982, 2.1308], [2.7037, -0.0, 4.2616], [2.7037, 1.560982, 6.3924], [2.7037, -0.0, 8.5232], [2.7037, 1.560982, 10.654], [1.35185, 2.341473, -0.0], [1.35185, 3.902455, 2.1308], [1.35185, 2.341473, 4.2616], [1.35185, 3.902455, 6.3924], [1.35185, 2.341473, 8.5232], [1.35185, 3.902455, 10.654], [-0.0, 4.682946, -0.0], [0.0, 6.243928, 2.1308], [-0.0, 4.682946, 4.2616], [0.0, 6.243928, 6.3924], [-0.0, 4.682946, 8.5232], [0.0, 6.243928, 10.654], [-1.35185, 7.024419, -0.0], [-1.35185, 8.585401, 2.1308], [-1.35185, 7.024419, 4.2616], [-1.35185, 8.585401, 6.3924], [-1.35185, 7.024419, 8.5232], [-1.35185, 8.585401, 10.654], [5.4074, -0.0, -0.0], [5.4074, 1.560982, 2.1308], [5.4074, -0.0, 4.2616], [5.4074, 1.560982, 6.3924], [5.4074, -0.0, 8.5232], [5.4074, 1.560982, 10.654], [4.05555, 2.341473, -0.0], [4.05555, 3.902455, 2.1308], [4.05555, 2.341473, 4.2616], [4.05555, 3.902455, 6.3924], [4.05555, 2.341473, 8.5232], [4.05555, 3.902455, 10.654], [2.7037, 4.682946, -0.0], [2.7037, 6.243928, 2.1308], [2.7037, 4.682946, 4.2616], [2.7037, 6.243928, 6.3924], [2.7037, 4.682946, 8.5232], [2.7037, 6.243928, 10.654], [1.35185, 7.024419, -0.0], [1.35185, 8.585401, 2.1308], [1.35185, 7.024419, 4.2616], [1.35185, 8.585401, 6.3924], [1.35185, 7.024419, 8.5232], [1.35185, 8.585401, 10.654], [8.1111, -0.0, -0.0], [8.1111, 1.560982, 2.1308], [8.1111, -0.0, 4.2616], [8.1111, 1.560982, 6.3924], [8.1111, -0.0, 8.5232], [8.1111, 1.560982, 10.654], [6.75925, 2.341473, -0.0], [6.75925, 3.902455, 2.1308], [6.75925, 2.341473, 4.2616], [6.75925, 3.902455, 6.3924], [6.75925, 2.341473, 8.5232], [6.75925, 3.902455, 10.654], [5.4074, 4.682946, -0.0], [5.4074, 6.243928, 2.1308], [5.4074, 4.682946, 4.2616], [5.4074, 6.243928, 6.3924], [5.4074, 4.682946, 8.5232], [5.4074, 6.243928, 10.654], [4.05555, 7.024419, -0.0], [4.05555, 8.585401, 2.1308], [4.05555, 7.024419, 4.2616], [4.05555, 8.585401, 6.3924], [4.05555, 7.024419, 8.5232], [4.05555, 8.585401, 10.654]]}}, {"cell": "grain with one Ta", "site": "in place of one Ru, 12 neighbours at 2.68–2.74 Å and the next at 3.78", "energy_from_the_grain_eV": 0.0, "k_mesh": [5, 5, 5], "energy_eV": -569561.8754147568, "stress_GPa": [[-1.1628, -0.0, -0.0], [-0.0, -1.1628, -0.0], [-0.0, -0.0, -1.3442]], "total_site_moment_bohr_magnetons": 0.0, "start_made_by": "relaxation in the learned potential PET-OMat", "start_angstrom": {"symbols": ["Ta", "Ru", "Ru", "Ru", "Ru", "Ru", "Ru", "Ru", "Ru", "Ru", "Ru", "Ru", "Ru", "Ru", "Ru", "Ru", "Ru", "Ru", "Ru", "Ru", "Ru", "Ru", "Ru", "Ru", "Ru", "Ru", "Ru", "Ru", "Ru", "Ru", "Ru", "Ru", "Ru", "Ru", "Ru", "Ru", "Ru", "Ru", "Ru", "Ru", "Ru", "Ru", "Ru", "Ru", "Ru", "Ru", "Ru", "Ru", "Ru", "Ru", "Ru", "Ru", "Ru", "Ru", "Ru", "Ru", "Ru", "Ru", "Ru", "Ru", "Ru", "Ru", "Ru", "Ru", "Ru", "Ru", "Ru", "Ru", "Ru", "Ru", "Ru", "Ru", "Ru", "Ru", "Ru", "Ru", "Ru", "Ru", "Ru", "Ru", "Ru", "Ru", "Ru", "Ru", "Ru", "Ru", "Ru", "Ru", "Ru", "Ru", "Ru", "Ru", "Ru", "Ru", "Ru", "Ru"], "cell": [[10.8148, 0.0, 0.0], [-5.4074, 9.365892, 0.0], [0.0, 0.0, 12.7848]], "positions": [[0.000944, 0.003896, 0.004883], [0.000944, 1.587584, 2.162519], [0.000944, 0.003896, 4.255516], [0.000944, 1.560671, 6.397283], [0.000944, 0.003896, 8.53905], [0.000944, 1.587584, 10.632047], [-1.377283, 2.369228, 0.004883], [-1.351399, 3.907813, 2.143023], [-1.358278, 2.347308, 4.278532], [-1.351263, 3.909642, 6.397283], [-1.358278, 2.347308, 8.516034], [-1.351399, 3.907813, 10.651544], [-2.698484, 4.689309, 0.004883], [-2.701737, 6.246666, 2.143023], [-2.70334, 4.686505, 4.2676], [-2.700085, 6.24587, 6.397283], [-2.70334, 4.686505, 8.526966], [-2.701737, 6.246666, 10.651544], [-4.047132, 6.993543, 0.004883], [-4.034942, 8.577945, 2.162519], [-4.056613, 7.020962, 4.278532], [-4.058249, 8.591401, 6.397283], [-4.056613, 7.020962, 8.516034], [-4.034942, 8.577945, 10.632047], [2.738495, 0.01481, 0.004883], [2.701417, 1.563015, 2.136549], [2.710009, 0.009311, 4.278532], [2.705583, 1.56542, 6.397283], [2.710009, 0.009311, 8.516034], [2.701417, 1.563015, 10.658017], [1.379171, 2.369228, 0.004883], [1.353287, 3.907813, 2.143023], [1.360166, 2.347308, 4.278532], [1.353151, 3.909642, 6.397283], [1.360166, 2.347308, 8.516034], [1.353287, 3.907813, 10.651544], [0.000944, 4.681812, 0.004883], [0.000944, 6.247824, 2.134248], [0.000944, 4.688234, 4.268206], [0.000944, 6.247824, 6.397283], [0.000944, 4.688234, 8.52636], [0.000944, 6.247824, 10.660318], [-1.355262, 7.030831, 0.004883], [-1.349394, 8.588994, 2.143023], [-1.349701, 7.02762, 4.268206], [-1.347878, 8.587961, 6.397283], [-1.349701, 7.02762, 8.52636], [-1.349394, 8.588994, 10.651544], [5.408344, -0.001036, 0.004883], [5.408344, 1.564494, 2.13582], [5.408344, 0.004571, 4.2676], [5.408344, 1.566377, 6.397283], [5.408344, 0.004571, 8.526966], [5.408344, 1.564494, 10.658746], [4.055213, 2.34463, 0.004883], [4.056162, 3.906543, 2.13582], [4.05617, 2.345182, 4.265354], [4.057792, 3.905602, 6.397283], [4.05617, 2.345182, 8.529213], [4.056162, 3.906543, 10.658746], [2.700373, 4.689309, 0.004883], [2.703625, 6.246666, 2.143023], [2.705228, 4.686505, 4.2676], [2.701973, 6.24587, 6.397283], [2.705228, 4.686505, 8.526966], [2.703625, 6.246666, 10.651544], [1.35715, 7.030831, 0.004883], [1.351282, 8.588994, 2.143023], [1.351589, 7.02762, 4.268206], [1.349766, 8.587961, 6.397283], [1.351589, 7.02762, 8.52636], [1.351282, 8.588994, 10.651544], [8.078193, 0.01481, 0.004883], [8.115271, 1.563015, 2.136549], [8.106679, 0.009311, 4.278532], [8.111105, 1.56542, 6.397283], [8.106679, 0.009311, 8.516034], [8.115271, 1.563015, 10.658017], [6.761476, 2.34463, 0.004883], [6.760527, 3.906543, 2.13582], [6.760518, 2.345182, 4.265354], [6.758896, 3.905602, 6.397283], [6.760518, 2.345182, 8.529213], [6.760527, 3.906543, 10.658746], [5.408344, 4.688322, 0.004883], [5.408344, 6.25155, 2.136549], [5.408344, 4.687217, 4.265354], [5.408344, 6.24674, 6.397283], [5.408344, 4.687217, 8.529213], [5.408344, 6.25155, 10.658017], [4.04902, 6.993543, 0.004883], [4.03683, 8.577945, 2.162519], [4.058501, 7.020962, 4.278532], [4.060138, 8.591401, 6.397283], [4.058501, 7.020962, 8.516034], [4.03683, 8.577945, 10.632047]]}, "relaxed_by_dft_angstrom": {"symbols": ["Ta", "Ru", "Ru", "Ru", "Ru", "Ru", "Ru", "Ru", "Ru", "Ru", "Ru", "Ru", "Ru", "Ru", "Ru", "Ru", "Ru", "Ru", "Ru", "Ru", "Ru", "Ru", "Ru", "Ru", "Ru", "Ru", "Ru", "Ru", "Ru", "Ru", "Ru", "Ru", "Ru", "Ru", "Ru", "Ru", "Ru", "Ru", "Ru", "Ru", "Ru", "Ru", "Ru", "Ru", "Ru", "Ru", "Ru", "Ru", "Ru", "Ru", "Ru", "Ru", "Ru", "Ru", "Ru", "Ru", "Ru", "Ru", "Ru", "Ru", "Ru", "Ru", "Ru", "Ru", "Ru", "Ru", "Ru", "Ru", "Ru", "Ru", "Ru", "Ru", "Ru", "Ru", "Ru", "Ru", "Ru", "Ru", "Ru", "Ru", "Ru", "Ru", "Ru", "Ru", "Ru", "Ru", "Ru", "Ru", "Ru", "Ru", "Ru", "Ru", "Ru", "Ru", "Ru", "Ru"], "cell": [[10.8148, 0.0, 0.0], [-5.4074, 9.365892, 0.0], [0.0, 0.0, 12.7848]], "positions": [[0.000944, 0.003896, 0.004883], [0.000944, 1.586693, 2.161971], [0.000944, 0.003896, 4.260195], [0.000944, 1.564912, 6.397283], [0.000944, 0.003896, 8.534371], [0.000944, 1.586693, 10.632596], [-1.375301, 2.368986, 0.004883], [-1.351259, 3.906123, 2.143011], [-1.361327, 2.346343, 4.278367], [-1.351526, 3.910537, 6.397283], [-1.361327, 2.346343, 8.516199], [-1.351259, 3.906123, 10.651555], [-2.698292, 4.68942, 0.004883], [-2.703131, 6.247632, 2.143011], [-2.703952, 4.686152, 4.26941], [-2.699441, 6.245195, 6.397283], [-2.703952, 4.686152, 8.525156], [-2.703131, 6.247632, 10.651555], [-4.046351, 6.99538, 0.004883], [-4.035714, 8.57839, 2.161971], [-4.058974, 7.018803, 4.278367], [-4.054577, 8.58928, 6.397283], [-4.058974, 7.018803, 8.516199], [-4.035714, 8.57839, 10.632596], [2.737295, 0.013215, 0.004883], [2.700323, 1.562384, 2.136333], [2.710698, 0.012435, 4.278367], [2.704769, 1.564951, 6.397283], [2.710698, 0.012435, 8.516199], [2.700323, 1.562384, 10.658234], [1.37719, 2.368986, 0.004883], [1.353148, 3.906123, 2.143011], [1.363215, 2.346343, 4.278367], [1.353414, 3.910537, 6.397283], [1.363215, 2.346343, 8.516199], [1.353148, 3.906123, 10.651555], [0.000944, 4.681704, 0.004883], [0.000944, 6.247824, 2.135394], [0.000944, 4.688576, 4.267581], [0.000944, 6.247824, 6.397283], [0.000944, 4.688576, 8.526986], [0.000944, 6.247824, 10.659172], [-1.355355, 7.030884, 0.004883], [-1.350927, 8.589718, 2.143011], [-1.349404, 7.027448, 4.267581], [-1.346971, 8.587742, 6.397283], [-1.349404, 7.027448, 8.526986], [-1.350927, 8.589718, 10.651555], [5.408344, -0.001259, 0.004883], [5.408344, 1.564259, 2.135186], [5.408344, 0.005278, 4.26941], [5.408344, 1.566108, 6.397283], [5.408344, 0.005278, 8.525156], [5.408344, 1.564259, 10.65938], [4.05182, 2.342671, 0.004883], [4.055957, 3.906661, 2.135186], [4.056327, 2.345273, 4.264722], [4.057559, 3.905737, 6.397283], [4.056327, 2.345273, 8.529845], [4.055957, 3.906661, 10.65938], [2.70018, 4.68942, 0.004883], [2.705019, 6.247632, 2.143011], [2.70584, 4.686152, 4.26941], [2.70133, 6.245195, 6.397283], [2.70584, 4.686152, 8.525156], [2.705019, 6.247632, 10.651555], [1.357244, 7.030884, 0.004883], [1.352815, 8.589718, 2.143011], [1.351292, 7.027448, 4.267581], [1.348859, 8.587742, 6.397283], [1.351292, 7.027448, 8.526986], [1.352815, 8.589718, 10.651555], [8.079394, 0.013215, 0.004883], [8.116365, 1.562384, 2.136333], [8.10599, 0.012435, 4.278367], [8.111919, 1.564951, 6.397283], [8.10599, 0.012435, 8.516199], [8.116365, 1.562384, 10.658234], [6.764868, 2.342671, 0.004883], [6.760731, 3.906661, 2.135186], [6.760361, 2.345273, 4.264722], [6.759129, 3.905737, 6.397283], [6.760361, 2.345273, 8.529845], [6.760731, 3.906661, 10.65938], [5.408344, 4.692239, 0.004883], [5.408344, 6.252814, 2.136333], [5.408344, 4.687035, 4.264722], [5.408344, 6.24768, 6.397283], [5.408344, 4.687035, 8.529845], [5.408344, 6.252814, 10.658234], [4.048239, 6.99538, 0.004883], [4.037602, 8.57839, 2.161971], [4.060862, 7.018803, 4.278367], [4.056465, 8.58928, 6.397283], [4.060862, 7.018803, 8.516199], [4.037602, 8.57839, 10.632596]]}}, {"cell": "close-packed stack, pure, with no fault", "k_mesh": [17, 17, 6], "energy_eV": -141376.86864928063, "stress_GPa": [[-0.0061, -0.0, -0.0], [-0.0, -0.0061, 0.0], [-0.0, 0.0, -0.0593]], "total_site_moment_bohr_magnetons": 0.0, "start_made_by": "the ideal lattice", "start_angstrom": {"symbols": ["Ru", "Ru", "Ru", "Ru", "Ru", "Ru", "Ru", "Ru", "Ru", "Ru", "Ru", "Ru", "Ru", "Ru", "Ru", "Ru", "Ru", "Ru", "Ru", "Ru", "Ru", "Ru", "Ru", "Ru"], "cell": [[5.408, 0.0, 0.0], [2.704, 4.683465, 0.0], [0.0, 0.0, 12.786]], "positions": [[0.0, 0.0, 0.0], [6.76, 3.902888, 2.131], [1.352, 2.341733, 0.0], [5.408, 1.561155, 2.131], [2.704, 0.0, 0.0], [4.056, 3.902888, 2.131], [4.056, 2.341733, 0.0], [2.704, 1.561155, 2.131], [0.0, 0.0, 4.262], [6.76, 3.902888, 6.393], [1.352, 2.341733, 4.262], [5.408, 1.561155, 6.393], [2.704, 0.0, 4.262], [4.056, 3.902888, 6.393], [4.056, 2.341733, 4.262], [2.704, 1.561155, 6.393], [0.0, 0.0, 8.524], [6.76, 3.902888, 10.655], [1.352, 2.341733, 8.524], [5.408, 1.561155, 10.655], [2.704, 0.0, 8.524], [4.056, 3.902888, 10.655], [4.056, 2.341733, 8.524], [2.704, 1.561155, 10.655]]}, "relaxed_by_dft_angstrom": {"symbols": ["Ru", "Ru", "Ru", "Ru", "Ru", "Ru", "Ru", "Ru", "Ru", "Ru", "Ru", "Ru", "Ru", "Ru", "Ru", "Ru", "Ru", "Ru", "Ru", "Ru", "Ru", "Ru", "Ru", "Ru"], "cell": [[5.408, 0.0, 0.0], [2.704, 4.683465, 0.0], [0.0, 0.0, 12.786]], "positions": [[-0.0, 0.0, -0.0], [6.76, 3.902888, 2.131], [1.352, 2.341733, -0.0], [5.408, 1.561155, 2.131], [2.704, 0.0, -0.0], [4.056, 3.902888, 2.131], [4.056, 2.341733, -0.0], [2.704, 1.561155, 2.131], [-0.0, 0.0, 4.262], [6.76, 3.902888, 6.393], [1.352, 2.341733, 4.262], [5.408, 1.561155, 6.393], [2.704, 0.0, 4.262], [4.056, 3.902888, 6.393], [4.056, 2.341733, 4.262], [2.704, 1.561155, 6.393], [-0.0, 0.0, 8.524], [6.76, 3.902888, 10.655], [1.352, 2.341733, 8.524], [5.408, 1.561155, 10.655], [2.704, 0.0, 8.524], [4.056, 3.902888, 10.655], [4.056, 2.341733, 8.524], [2.704, 1.561155, 10.655]]}}, {"cell": "close-packed stack, pure, with a fault", "k_mesh": [17, 17, 6], "energy_eV": -141375.7587891387, "stress_GPa": [[0.8181, -0.0008, 0.0001], [-0.0008, 0.8171, -0.0001], [0.0001, -0.0001, -4.6224]], "total_site_moment_bohr_magnetons": 0.0, "start_made_by": "the ideal lattice", "start_angstrom": {"symbols": ["Ru", "Ru", "Ru", "Ru", "Ru", "Ru", "Ru", "Ru", "Ru", "Ru", "Ru", "Ru", "Ru", "Ru", "Ru", "Ru", "Ru", "Ru", "Ru", "Ru", "Ru", "Ru", "Ru", "Ru"], "cell": [[5.408, 0.0, 0.0], [2.704, 4.683465, 0.0], [-1.352, 0.780578, 12.786]], "positions": [[0.0, 0.0, 0.0], [6.76, 3.902888, 2.131], [1.352, 2.341733, 0.0], [5.408, 1.561155, 2.131], [2.704, 0.0, 0.0], [4.056, 3.902888, 2.131], [4.056, 2.341733, 0.0], [2.704, 1.561155, 2.131], [2.704, 4.683465, 4.262], [1.352, 3.902888, 6.393], [1.352, 2.341733, 4.262], [0.0, 1.561155, 6.393], [5.408, 4.683465, 4.262], [4.056, 3.902888, 6.393], [4.056, 2.341733, 4.262], [2.704, 1.561155, 6.393], [2.704, 4.683465, 8.524], [1.352, 3.902888, 10.655], [1.352, 2.341733, 8.524], [0.0, 1.561155, 10.655], [5.408, 4.683465, 8.524], [4.056, 3.902888, 10.655], [4.056, 2.341733, 8.524], [2.704, 1.561155, 10.655]]}, "relaxed_by_dft_angstrom": {"symbols": ["Ru", "Ru", "Ru", "Ru", "Ru", "Ru", "Ru", "Ru", "Ru", "Ru", "Ru", "Ru", "Ru", "Ru", "Ru", "Ru", "Ru", "Ru", "Ru", "Ru", "Ru", "Ru", "Ru", "Ru"], "cell": [[5.408, 0.0, 0.0], [2.704, 4.683465, 0.0], [-1.352, 0.780578, 12.786]], "positions": [[3.4e-05, -2e-05, 0.042559], [6.760016, 3.902878, 2.158645], [1.352034, 2.341713, 0.042559], [5.408016, 1.561146, 2.158645], [2.704034, -2e-05, 0.042559], [4.056016, 3.902878, 2.158645], [4.056034, 2.341713, 0.042559], [2.704016, 1.561146, 2.158645], [2.704011, 4.683459, 4.260442], [1.351989, 3.902894, 6.394558], [1.352011, 2.341726, 4.260442], [-1.1e-05, 1.561162, 6.394558], [5.408011, 4.683459, 4.260442], [4.055989, 3.902894, 6.394558], [4.056011, 2.341726, 4.260442], [2.703989, 1.561162, 6.394558], [2.703984, 4.683475, 8.496355], [1.351966, 3.902908, 10.612441], [1.351984, 2.341742, 8.496355], [-3.4e-05, 1.561175, 10.612441], [5.407984, 4.683475, 8.496355], [4.055966, 3.902908, 10.612441], [4.055984, 2.341742, 8.496355], [2.703966, 1.561175, 10.612441]]}}, {"cell": "close-packed stack, one Ta, with no fault", "k_mesh": [17, 17, 6], "energy_eV": -145431.45694955354, "stress_GPa": [[0.3309, -0.0, -0.0], [-0.0, 0.3309, -0.0], [-0.0, -0.0, -0.9912]], "total_site_moment_bohr_magnetons": 0.0, "start_made_by": "the ideal lattice", "start_angstrom": {"symbols": ["Ta", "Ru", "Ru", "Ru", "Ru", "Ru", "Ru", "Ru", "Ru", "Ru", "Ru", "Ru", "Ru", "Ru", "Ru", "Ru", "Ru", "Ru", "Ru", "Ru", "Ru", "Ru", "Ru", "Ru"], "cell": [[5.43, 0.0, 0.0], [2.715, 4.702518, 0.0], [0.0, 0.0, 12.837]], "positions": [[0.0, 0.0, 0.0], [6.7875, 3.918765, 2.1395], [1.3575, 2.351259, 0.0], [5.43, 1.567506, 2.1395], [2.715, 0.0, 0.0], [4.0725, 3.918765, 2.1395], [4.0725, 2.351259, 0.0], [2.715, 1.567506, 2.1395], [0.0, 0.0, 4.279], [6.7875, 3.918765, 6.4185], [1.3575, 2.351259, 4.279], [5.43, 1.567506, 6.4185], [2.715, 0.0, 4.279], [4.0725, 3.918765, 6.4185], [4.0725, 2.351259, 4.279], [2.715, 1.567506, 6.4185], [0.0, 0.0, 8.558], [6.7875, 3.918765, 10.6975], [1.3575, 2.351259, 8.558], [5.43, 1.567506, 10.6975], [2.715, 0.0, 8.558], [4.0725, 3.918765, 10.6975], [4.0725, 2.351259, 8.558], [2.715, 1.567506, 10.6975]]}, "relaxed_by_dft_angstrom": {"symbols": ["Ta", "Ru", "Ru", "Ru", "Ru", "Ru", "Ru", "Ru", "Ru", "Ru", "Ru", "Ru", "Ru", "Ru", "Ru", "Ru", "Ru", "Ru", "Ru", "Ru", "Ru", "Ru", "Ru", "Ru"], "cell": [[5.43, 0.0, 0.0], [2.715, 4.702518, 0.0], [0.0, 0.0, 12.837]], "positions": [[-0.0, -0.0, 0.0], [6.772016, 3.909825, 2.185594], [1.372261, 2.342737, -0.0], [5.43, 1.585385, 2.185594], [2.715, 0.017044, 0.0], [4.087984, 3.909825, 2.185594], [4.057739, 2.342737, 0.0], [2.715, 1.567506, 2.133224], [-0.0, -0.0, 4.282739], [6.79081, 3.920676, 6.4185], [1.373891, 2.341796, 4.303173], [5.43, 1.563685, 6.4185], [2.715, 0.018926, 4.303173], [4.06919, 3.920676, 6.4185], [4.056109, 2.341796, 4.303173], [2.715, 1.567506, 6.4185], [-0.0, -0.0, 8.554261], [6.772016, 3.909825, 10.651406], [1.373891, 2.341796, 8.533827], [5.43, 1.585385, 10.651406], [2.715, 0.018926, 8.533827], [4.087984, 3.909825, 10.651406], [4.056109, 2.341796, 8.533827], [2.715, 1.567506, 10.703776]]}}, {"cell": "close-packed stack, one Ta in layer 1 from a fault", "k_mesh": [17, 17, 6], "energy_eV": -145430.634740482, "stress_GPa": [[0.8718, -0.0177, -0.0289], [-0.0177, 0.8514, 0.0167], [-0.0289, 0.0167, -4.5916]], "total_site_moment_bohr_magnetons": 0.0, "start_made_by": "the ideal lattice", "start_angstrom": {"symbols": ["Ta", "Ru", "Ru", "Ru", "Ru", "Ru", "Ru", "Ru", "Ru", "Ru", "Ru", "Ru", "Ru", "Ru", "Ru", "Ru", "Ru", "Ru", "Ru", "Ru", "Ru", "Ru", "Ru", "Ru"], "cell": [[5.43, 0.0, 0.0], [2.715, 4.702518, 0.0], [-1.3575, 0.783753, 12.837]], "positions": [[0.0, 0.0, 0.0], [6.7875, 3.918765, 2.1395], [1.3575, 2.351259, 0.0], [5.43, 1.567506, 2.1395], [2.715, 0.0, 0.0], [4.0725, 3.918765, 2.1395], [4.0725, 2.351259, 0.0], [2.715, 1.567506, 2.1395], [2.715, 4.702518, 4.279], [1.3575, 3.918765, 6.4185], [1.3575, 2.351259, 4.279], [-0.0, 1.567506, 6.4185], [5.43, 4.702518, 4.279], [4.0725, 3.918765, 6.4185], [4.0725, 2.351259, 4.279], [2.715, 1.567506, 6.4185], [2.715, 4.702518, 8.558], [1.3575, 3.918765, 10.6975], [1.3575, 2.351259, 8.558], [-0.0, 1.567506, 10.6975], [5.43, 4.702518, 8.558], [4.0725, 3.918765, 10.6975], [4.0725, 2.351259, 8.558], [2.715, 1.567506, 10.6975]]}, "relaxed_by_dft_angstrom": {"symbols": ["Ta", "Ru", "Ru", "Ru", "Ru", "Ru", "Ru", "Ru", "Ru", "Ru", "Ru", "Ru", "Ru", "Ru", "Ru", "Ru", "Ru", "Ru", "Ru", "Ru", "Ru", "Ru", "Ru", "Ru"], "cell": [[5.43, 0.0, 0.0], [2.715, 4.702518, 0.0], [-1.3575, 0.783753, 12.837]], "positions": [[0.000541, -0.000312, 0.014815], [6.782146, 3.914417, 2.20994], [1.35036, 2.355382, 0.039932], [5.431088, 1.574316, 2.20994], [2.715033, -0.008545, 0.038852], [4.080085, 3.914386, 2.208146], [4.079917, 2.355503, 0.038852], [2.715315, 1.567324, 2.145549], [2.716371, 4.701726, 4.279506], [1.360186, 3.926497, 6.425247], [1.370692, 2.343643, 4.308906], [-0.005354, 1.561314, 6.425247], [5.429033, 4.716537, 4.302307], [4.070044, 3.920183, 6.431183], [4.059876, 2.345087, 4.302307], [2.720806, 1.564154, 6.410397], [2.718861, 4.700289, 8.513], [1.354247, 3.871597, 10.616134], [1.358407, 2.350735, 8.497316], [0.039222, 1.593907, 10.616134], [5.425079, 4.702314, 8.523373], [4.075319, 3.917138, 10.67844], [4.070216, 2.355622, 8.523373], [2.672512, 1.592036, 10.611105]]}}, {"cell": "close-packed stack, one Ta in layer 2 from a fault", "k_mesh": [17, 17, 6], "energy_eV": -145430.37593752815, "stress_GPa": [[0.7446, -0.0459, -0.0226], [-0.0459, 0.6915, 0.0131], [-0.0226, 0.0131, -4.7602]], "total_site_moment_bohr_magnetons": 0.0, "start_made_by": "the ideal lattice", "start_angstrom": {"symbols": ["Ru", "Ta", "Ru", "Ru", "Ru", "Ru", "Ru", "Ru", "Ru", "Ru", "Ru", "Ru", "Ru", "Ru", "Ru", "Ru", "Ru", "Ru", "Ru", "Ru", "Ru", "Ru", "Ru", "Ru"], "cell": [[5.43, 0.0, 0.0], [2.715, 4.702518, 0.0], [-1.3575, 0.783753, 12.837]], "positions": [[0.0, 0.0, 0.0], [6.7875, 3.918765, 2.1395], [1.3575, 2.351259, 0.0], [5.43, 1.567506, 2.1395], [2.715, 0.0, 0.0], [4.0725, 3.918765, 2.1395], [4.0725, 2.351259, 0.0], [2.715, 1.567506, 2.1395], [2.715, 4.702518, 4.279], [1.3575, 3.918765, 6.4185], [1.3575, 2.351259, 4.279], [-0.0, 1.567506, 6.4185], [5.43, 4.702518, 4.279], [4.0725, 3.918765, 6.4185], [4.0725, 2.351259, 4.279], [2.715, 1.567506, 6.4185], [2.715, 4.702518, 8.558], [1.3575, 3.918765, 10.6975], [1.3575, 2.351259, 8.558], [-0.0, 1.567506, 10.6975], [5.43, 4.702518, 8.558], [4.0725, 3.918765, 10.6975], [4.0725, 2.351259, 8.558], [2.715, 1.567506, 10.6975]]}, "relaxed_by_dft_angstrom": {"symbols": ["Ru", "Ta", "Ru", "Ru", "Ru", "Ru", "Ru", "Ru", "Ru", "Ru", "Ru", "Ru", "Ru", "Ru", "Ru", "Ru", "Ru", "Ru", "Ru", "Ru", "Ru", "Ru", "Ru", "Ru"], "cell": [[5.43, 0.0, 0.0], [2.715, 4.702518, 0.0], [-1.3575, 0.783753, 12.837]], "positions": [[0.037465, 0.03152, -0.005355], [6.788495, 3.91819, 2.143514], [1.348935, 2.303053, -0.005355], [5.414903, 1.576222, 2.166234], [2.67272, 0.024411, -0.00765], [4.073276, 3.89889, 2.168141], [4.081434, 2.346101, 0.05584], [2.7326, 1.576771, 2.168141], [2.728266, 4.710053, 4.317822], [1.358499, 3.918188, 6.412361], [1.357607, 2.336003, 4.317822], [-0.014011, 1.575595, 6.449705], [5.41583, 4.710699, 4.31938], [4.072615, 3.901843, 6.445963], [4.07316, 2.350878, 4.279675], [2.729712, 1.575867, 6.445963], [2.712185, 4.698826, 8.529714], [1.340021, 3.928857, 10.629811], [1.35929, 2.355543, 8.529714], [0.004783, 1.564745, 10.6455], [5.431304, 4.701765, 8.534295], [4.090039, 3.933611, 10.650995], [4.069959, 2.352726, 8.526777], [2.710912, 1.544893, 10.650995]]}}, {"cell": "close-packed stack, one Ta in layer 3 from a fault", "k_mesh": [17, 17, 6], "energy_eV": -145430.30502324036, "stress_GPa": [[1.189, 0.0001, -0.0025], [0.0001, 1.1891, 0.0014], [-0.0025, 0.0014, -5.5332]], "total_site_moment_bohr_magnetons": 0.0, "start_made_by": "the ideal lattice", "start_angstrom": {"symbols": ["Ru", "Ru", "Ru", "Ru", "Ru", "Ru", "Ru", "Ru", "Ta", "Ru", "Ru", "Ru", "Ru", "Ru", "Ru", "Ru", "Ru", "Ru", "Ru", "Ru", "Ru", "Ru", "Ru", "Ru"], "cell": [[5.43, 0.0, 0.0], [2.715, 4.702518, 0.0], [-1.3575, 0.783753, 12.837]], "positions": [[0.0, 0.0, 0.0], [6.7875, 3.918765, 2.1395], [1.3575, 2.351259, 0.0], [5.43, 1.567506, 2.1395], [2.715, 0.0, 0.0], [4.0725, 3.918765, 2.1395], [4.0725, 2.351259, 0.0], [2.715, 1.567506, 2.1395], [2.715, 4.702518, 4.279], [1.3575, 3.918765, 6.4185], [1.3575, 2.351259, 4.279], [-0.0, 1.567506, 6.4185], [5.43, 4.702518, 4.279], [4.0725, 3.918765, 6.4185], [4.0725, 2.351259, 4.279], [2.715, 1.567506, 6.4185], [2.715, 4.702518, 8.558], [1.3575, 3.918765, 10.6975], [1.3575, 2.351259, 8.558], [-0.0, 1.567506, 10.6975], [5.43, 4.702518, 8.558], [4.0725, 3.918765, 10.6975], [4.0725, 2.351259, 8.558], [2.715, 1.567506, 10.6975]]}, "relaxed_by_dft_angstrom": {"symbols": ["Ru", "Ru", "Ru", "Ru", "Ru", "Ru", "Ru", "Ru", "Ta", "Ru", "Ru", "Ru", "Ru", "Ru", "Ru", "Ru", "Ru", "Ru", "Ru", "Ru", "Ru", "Ru", "Ru", "Ru"], "cell": [[5.43, 0.0, 0.0], [2.715, 4.702518, 0.0], [-1.3575, 0.783753, 12.837]], "positions": [[0.008075, -0.004662, 0.062953], [6.770453, 3.910157, 2.125801], [1.366495, 2.346066, 0.011786], [5.428931, 1.586573, 2.125801], [2.707101, 0.006408, 0.014587], [4.090432, 3.908412, 2.12427], [4.063001, 2.354896, 0.014587], [2.715644, 1.567134, 2.172085], [2.714866, 4.702596, 4.263249], [1.344346, 3.912038, 6.465949], [1.371628, 2.343102, 4.279036], [-0.000751, 1.582262, 6.465949], [5.429704, 4.719181, 4.279826], [4.085206, 3.911429, 6.462253], [4.057922, 2.343184, 4.279826], [2.715739, 1.56708, 6.422359], [2.715619, 4.702161, 8.532438], [1.348999, 3.909399, 10.653646], [1.369806, 2.344154, 8.553087], [0.003861, 1.579551, 10.653646], [5.429605, 4.71714, 8.549795], [4.081945, 3.913312, 10.660286], [4.05964, 2.34429, 8.549795], [2.711734, 1.569392, 10.646992]]}}], "run_times": ["r²SCAN lattice constants in the DFT code (2 atoms): 54 s on 16 vCPUs (Intel Xeon).", "r²SCAN equation of state in the DFT code (2 atoms): 19 s on 16 vCPUs (AMD EPYC).", "vibrations with the learned potential PET-OMat (96 atoms): 56 s on 16 vCPUs (AMD EPYC).", "search for sites, and vibrations, with the learned potential PET-OMat (96 atoms): 67 s on 16 vCPUs (AMD EPYC).", "r²SCAN relaxation, 4 runs (24 to 96 atoms): 39 to 326 s each on 16 vCPUs (AMD EPYC, Intel Xeon).", "r²SCAN relaxation, 4 runs (24 atoms): 171 to 501 s each on 60 vCPUs (AMD EPYC).", "search for states of lower symmetry with the learned potential PET-OMat (24 atoms): 17 s on 16 vCPUs (AMD EPYC)."]}